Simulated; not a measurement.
{"formula": "MnF2", "space_group": "P4_2/mnm", "property": "the elastic constants, and the bulk, shear and Young's moduli", "method": {"name": "small strains, starting from the crystal as relaxed in r²SCAN", "program": "VASP 6.6.1", "run_in": "r²SCAN", "as_run": ["VASP strained the relaxed crystal, in r²SCAN."], "in_general": "The cell is strained slightly along each independent direction, its atoms are relaxed, and the elastic constants are read from the stresses, in the ground state's own method and magnetic order. The moduli are Hill's means for a dense polycrystal at 0 K. They say how a perfect crystal gives at first, and nothing of when it yields or breaks. Our DFT code, VASP or ABINIT gives the forces and stresses, and our own scripts fit the constants to them. Outside our DFT code they also relax the atoms, and they correct VASP's stress for its cutoff."}, "notes": ["VASP strained the relaxed crystal, in r²SCAN."], "caution": "Some of these results are doubtful; see the notes after them.", "values": {"bulk_modulus_in_GPa": 96, "shear_modulus_in_GPa": 28, "Young's_modulus_in_GPa": 77}, "structure": {"cell": {"a": 4.869, "c": 3.296}, "sites": [["Mn", "2a", 0, 0, 0], ["F", "4f", 0.3041, 0.3041, 0]], "relaxed_in": "r²SCAN", "starting_structure": "a measured one from the Crystallography Open Database"}, "notes_on_the_results": {"notes": ["Elastic constants in GPa (atoms relaxed under strains of about 1%, x along a and y in the plane of a and b): C₁₁ = 107, C₁₂ = 89.4, C₁₃ = 79.2, C₃₃ = 168, C₄₄ = 27.9, C₆₆ = 72.4.", "A polycrystal, by Hill's mean: bulk modulus 96.2 GPa, shear modulus 28.2 GPa, Young's modulus 77.0 GPa, Poisson's ratio 0.37. The crystal is so anisotropic that the mean is only a rough guide, since Reuss's and Voigt's bounds put the shear modulus between 21.8 and 34.6 GPa."]}, "run_times": {"this_calculation": ["The learned potential PET-OMat, finite-difference Hessian to precondition DFT's relaxation, 5 runs (6 atoms): 9 s each on 4 vCPUs (AMD EPYC), summing to 45 s.", "VASP, r²SCAN relaxation in a fixed cell for the elastic constants, 5 runs (6 atoms, 216 k-points, spin-polarised): from 2.6 min (2 steps) to 6.7 min (3 steps) on 16 vCPUs, summing to 23 min.", "Together these used 6.1 vCPU-hours."]}}